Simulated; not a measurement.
{"formula": "BiMgF5", "space_group": "Immm", "property": "spin–orbit splittings at the band edges", "method": {"name": "r²SCAN with spin–orbit coupling", "program": "dft", "known_error": "In our tests on 11 semiconductors with no atom heavier than tellurium, r²SCAN's split-off energies were typically 5% under the measured ones (in Carrier and Wei, arXiv:cond-mat/0403409), while its gaps are usually too narrow, and its spin splittings have had only one test against measurement (Sakano et al., arXiv:1205.3005)."}, "notes": ["The bands, and so the gap, were made self-consistent with spin–orbit coupling, with no atom moved.", "The crystal has an inversion, which with time reversal keeps every level twofold, so no band's spins are split.", "Coordinates of k are in the reciprocal axes of the conventional cell.", "The remaining notes are on the crystal's structure and ground state.", "Without spin–orbit coupling, the gap in r²SCAN of a compound of Pb, Bi or Po can be far wider than the real one, as it is in PbTe and Bi₂Te₃.", "With spin–orbit coupling a gap in r²SCAN is usually too narrow, so it needn't be nearer the real one than the gap without."], "values": {"r²SCAN_gap_without_the_coupling_eV": 3.92, "r²SCAN_gap_with_the_coupling_eV": 3.42, "valence_top_at": "zone-boundary point k = (0.5, 0.5, 0)", "conduction_bottom_at": "zone-boundary point k = (0, 0.5, 0.5)", "valence_spin_splitting_meV": 0, "valence_spin_splitting_coefficient_α_eV_Å": 0, "conduction_spin_splitting_meV": 0, "conduction_spin_splitting_coefficient_α_eV_Å": 0}, "structure": {"cell": {"a": 3.901, "b": 6.615, "c": 8.331}, "sites": [["Bi", "2a", 0, 0, 0], ["Mg", "2c", 0.5, 0.5, 0], ["F", "2d", 0.5, 0, 0.5], ["F", "4h", 0, 0.3028, 0.5], ["F", "4i", 0, 0, 0.2627]], "relaxed_in": "r²SCAN", "starting_structure": "a calculated one from the Alexandria database"}, "ground_state": {"method": "r²SCAN", "program": "dft", "energy_above_hull_meV_per_atom": 123, "magnetic_order": "none"}, "notes_on_the_results": {"notes": ["Without the coupling, neither edge is a threefold level that lies clear of the other bands, so no split-off energy is given.", "The remaining notes are on the crystal's structure and ground state.", "Another structure of this formula, one from the Materials Project in space group C2/c, lies 62 meV per atom below the crystal."]}, "run_times": {"this_property": ["r²SCAN+SOC single point with band energies (7 atoms, 96 k-points, with a search for the band edges over many further k-points): 6 s on 16 vCPUs (Intel Xeon)."]}}